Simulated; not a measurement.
{"formula": "Ag6InGa5", "space_group": "C2/m", "property": "plasma frequency and Fermi velocity", "method": {"name": "r²SCAN", "program": "The DFT code and BoltzTraP2 26.3.1", "known_error": "In our tests on 28 metals, its plasma frequencies missed the measured ones by 13% in the median and were mostly too high, most of all in the magnets Fe and FeSn, at 1.7 and 2.6 times the measured."}, "notes": ["The sums over the Fermi surface are at 300 K, without spin–orbit coupling. The plasma frequency is Drude's, unscreened. All electrons are taken to have one mean free path λ, which isn't calculated. Correlations that make electrons heavier are left out."], "caution": "Some of these results are doubtful; see the notes after them.", "structure": {"cell": {"a": 4.955, "b": 9.519, "c": 9.134, "beta": 98.88}, "sites": [["Ag", "4i", 0.2528, 0, 0.7425], ["Ag", "8j", 0.2447, 0.3303, 0.7446], ["In", "2a", 0, 0, 0], ["Ga", "2d", 0, 0.5, 0.5], ["Ga", "4g", 0, 0.3289, 0], ["Ga", "4h", 0, 0.1658, 0.5]], "relaxed_in": "r²SCAN", "starting_structure": "a calculated one from the Alexandria database"}, "values": {"plasma_frequency_eV": 7.91, "rms_fermi_velocity_1e5_m_per_s": 11.8, "resistivity_times_mean_free_path_1e-16_ohm_m2": 9.74, "lowest_plasma_frequency_eV": 7.0, "highest_plasma_frequency_eV": 8.45, "resistivity_times_mean_free_path_along_best_axis_1e-16_ohm_m2": 8.64, "resistivity_times_mean_free_path_along_worst_axis_1e-16_ohm_m2": 12.4}, "ground_state": {"method": "r²SCAN", "program": "dft", "energy_above_hull_meV_per_atom": 70, "magnetic_order": "none"}, "notes_on_the_results": {"notes": ["The plasma frequency is 8.45 eV along b, 8.21 at 5° from the normal to the bc plane and 7.00 at 5° from c, with a root mean square of 7.91. On their own k-mesh, these sums have 0.30 states per eV and atom at the Fermi level.", "The resistivity times λ is 8.64 × 10⁻¹⁶ Ω m² along b, 8.94 normal to the bc plane and 12.4 along c, with a harmonic mean of 9.74.", "A check of the slopes at some points suggests that the interpolation makes the plasma frequency about 4% too low."]}, "run_times": {"this_property": ["r²SCAN single point with band energies, 32 runs (12 atoms, 245 k-points): from 14 s (bands at 114 k-points) to 71 s (bands at 991 k-points) on 16 vCPUs, summing to 22 min.", "BoltzTraP2, band interpolation and Boltzmann transport, 4 runs (12 atoms, 7 bands): from 16 s (299 irreducible k-points) to 32 s (2,257 irreducible k-points) on 4 vCPUs (AMD EPYC), summing to 91 s.", "BoltzTraP2, band interpolation and Boltzmann transport, 2 runs (12 atoms, 7 bands): 2.3 min (6,858 irreducible k-points) and 9.5 min (13,869 irreducible k-points) on 32 vCPUs.", "Together these used 12 vCPU-hours."]}}